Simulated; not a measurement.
{"formula": "GeSiO4", "space_group": "P3_121", "property": "point defect", "of": {"defect": "O vacancy", "site": ["O", "6c", 0.1063, 0.7015, 0.2791]}, "method": {"name": "DD-RSH-CAM supercell at one k-point, with the atoms held where r²SCAN left them after a search in PBEsol, and corrected for its size", "program": "VASP 6.6.1, with our DFT code for the band gap and the permittivities, and pydefect 0.10.1 for the correction", "known_error": "Seven anion vacancies' levels were 0.2 eV from measured ones on average."}, "notes": ["Charges from +2 to 0 were calculated, in a supercell of 72 atoms whose images lie 9.9 Å apart. There, at one mean-value k-point, away from Γ, VASP relaxed nine defect structures with PBEsol, and then, with r²SCAN, the best at each charge that the defect held. A relaxation stops, often at its first step in the second functional, once it is predicted to gain under 4 meV more in the first or 8 meV in the second, and that gain is counted. One that runs out of steps may have up to 50 meV left. The size correction (after Kumagai and Oba) uses a static permittivity of 5.1 to 5.3 by axis. Of two sites it is on the one that is lowest at a charge of +2, by 0.03 eV in PBEsol. Its other charges were started only there, and on another site its levels may differ.", "Only the nearest neighbours are listed, so longer bonds may be left out.", "In our tests on nine oxides of Zn, Cd or main-group metals, DD-RSH-CAM's gap was always wider than the measured one, by 0.7 eV on average. So this gap may be too wide, and levels may lie nearer one edge or both than is given.", "The remaining notes are on the crystal's structure and ground state.", "The gap in r²SCAN is typically 20 to 30% too narrow, by our tests."], "caution": "Some of these results are doubtful; see the notes after them.", "values": {"host_band_gap_eV": 9.34, "stable_charges": [2, 0], "further_charges_may_be_stable": true, "transition_levels": [{"charges": "+2/0", "above_valence_band_eV": 4.42, "below_conduction_band_eV": 4.92}]}, "structure": {"cell": {"a": 4.95, "c": 11.063}, "sites": [["Ge", "3a", 0.4577, 0, "1/3"], ["Si", "3b", 0.4588, 0, "5/6"], ["O", "6c", 0.1063, 0.7015, 0.2791], ["O", "6c", 0.1254, 0.7195, 0.7867]], "relaxed_in": "r²SCAN", "starting_structure": "an ordered model of a disordered alloy, made by putting other elements into a structure from the Materials Project or the Crystallography Open Database and relaxing it with the learned potential PET-OMat"}, "ground_state": {"method": "r²SCAN", "program": "our DFT code", "energy_above_hull_meV_per_atom": 41, "magnetic_order": "none"}, "notes_on_the_results": {"notes": ["VASP then ran DD-RSH-CAM on three of the defect's structures and on the perfect cell, with the atoms held. Those are the states that were stable in r²SCAN or might become so, and the hybrid hasn't tested any other charge. The valence-band top is the perfect cell's highest level, moved by r²SCAN's step from its k-point to the true top, and the gap of 9.3 eV is DD-RSH-CAM's by our DFT code. DD-RSH-CAM's share of exact exchange falls from 100% at short range to 38% at long range, which is the inverse of the crystal's electronic permittivity, and is half way between at 0.3 Å.", "As the Fermi level rises through the gap, the defect's charge goes from +2 to 0. (+2/0) lies 4.42 eV above the valence-band top and 4.92 eV below the conduction-band bottom. It takes more than one electron at once (negative U), and there the charge +1 lies 0.20 eV higher. No negative state was found to be stable in the gap.", "Counting from the valence-band top, the study from r²SCAN's energies, in HSE06's gap of 6.5 eV, has (+2/0) at 2.52 eV. That puts (+2/0) 3.99 eV below HSE06's conduction-band bottom.", "At a charge of +2, one Si atom nearby moves 1.4 Å away from the site, and then has 4 O at 1.60 to 1.81 Å. At a charge of 0, its nearest Si (at first 1.62 Å away) moves about 0.25 Å inwards, and its nearest Ge (at first 1.73 Å away) moves about 0.3 Å inwards.", "At a charge of +1, DD-RSH-CAM leaves a force of 1.5 eV/Å, net of any in the perfect cell, on an atom of a localised state that misses being stable by 0.20 eV, so that state might gain up to some tenths of an eV by relaxing.", "No run was made at a negative charge, since the search stops where PBEsol shows no level of the defect's own for more electrons, so such a state isn't ruled out."]}, "run_times": {"this_property": ["Our DFT code, r²SCAN DFPT permittivity and Born charges with their ground state (18 atoms, 50 k-points, 50-point k-mesh for the density and further k-points of its own for the field's response): 11 s on 16 vCPUs (AMD EPYC).", "Our DFT code, RPA@r²SCAN dielectric matrix at one q-point with its ground state (18 atoms, 4 k-points, 979 empty bands, 150 eV screening cutoff): 12 s on 16 vCPUs (AMD EPYC).", "Our DFT code, DD-RSH-CAM single point (18 atoms, 36 k-points): 27 s on 16 vCPUs (AMD EPYC).", "Our DFT code, DD-RSH-CAM's screened stand-in single point with band energies (18 atoms, 36 k-points, bands at 1 k-point): 49 s on 16 vCPUs (AMD EPYC).", "Our DFT code, r²SCAN single point (18 atoms, 50 k-points): 7 s on 4 vCPUs (AMD EPYC).", "Our DFT code, HSE06 single point with band energies (18 atoms, 36 k-points, bands at 1 k-point): 31 s on 16 vCPUs (AMD EPYC).", "Our DFT code, r²SCAN single point with band energies (18 atoms, 108 k-points, bands at 4 k-points): 14 s on 4 vCPUs (AMD EPYC).", "Our DFT code, r²SCAN DFPT Γ-point phonons, permittivity and Born charges with their ground state (18 atoms, 50 k-points, 50-point k-mesh for the density and further k-points of its own for the field's response): 34 s on 16 vCPUs (AMD EPYC).", "pydefect, finite-size charge corrections, 9 runs: 2 s each on 4 vCPUs, summing to 18 s.", "Its runs, timed or not, include those on the perfect crystal, and the semilocal search for the defect's structures."]}}